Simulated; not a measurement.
{"formula": "Li4InF7", "space_group": "F-43m", "property": "band gap", "method": {"name": "HSE06, without phonons or spin–orbit coupling, but for the values that name the coupling", "program": "dft"}, "values": {"band_gap_eV": 8.11, "gap_type": "direct", "valence_top_at": "Γ", "conduction_bottom_at": "Γ", "least_direct_gap_eV": 8.11, "band_gap_with_spin_orbit_eV": 8.1}, "structure": {"cell": {"a": 8.476}, "sites": [["Li", "16e", 0.3741, 0.3741, 0.3741], ["In", "4a", 0, 0, 0], ["F", "4c", 0.25, 0.25, 0.25], ["F", "24f", 0.2465, 0, 0]], "relaxed_in": "r²SCAN", "starting_structure": "a calculated one, made by putting other elements into a structure from the Materials Project or the Crystallography Open Database and relaxing it with the learned potential PET-OMat"}, "ground_state": {"method": "r²SCAN", "program": "dft", "energy_above_hull_meV_per_atom": 18, "band_gap_eV": 6.64, "magnetic_order": "none"}, "notes_on_the_results": {"notes": ["The gap with spin–orbit coupling is HSE06's, less the 0.01 eV that the coupling takes from the gap in r²SCAN on this structure."], "on_the_method": {"known_error": "In our tests on 19 halides to which it gave over 6 eV, HSE06 was 2 eV narrower than the measured gap on average."}}, "run_times": {"this_property": ["HSE06 single point (12 atoms, 4×4×4 k-mesh): 9 s on 16 vCPUs (Intel Xeon).", "r²SCAN+SOC single point with band energies (12 atoms, 4×4×4 k-mesh, with a search for the band edges over many further k-points): 5 s on 16 vCPUs (AMD EPYC).", "Together these used 3.7 vCPU-minutes.", "Of these, the runs added for a study of the band edges with spin–orbit coupling (methods run: r²SCAN+SOC) used 80 vCPU-seconds.", "A calculation may also rest on runs that weren't added for it."]}}